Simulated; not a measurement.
{"material": "ZrO2 with Co on 6.25% of the cation sites and compensating vacancies on 3.12% of the O sites, stress-free", "series": ["ZrO2 with 2 X on cation sites and 2 anion vacancies, in a cell of 32 formula units, stress-free: the element X changes", "Fluorite oxides with 2 Co on cation sites and 2 anion vacancies, in a cell of 32 formula units, stress-free: the host changes", "ZrO2 with n Co on cation sites and n anion vacancies, in a cell of 32 formula units, stress-free: the number n changes"], "method": "Plane-wave PAW DFT in our DFT code, with static nuclei, in a neutral periodic cell of 32 formula units, Zr30Co2O62. Structures were searched with the learned potential PET-MAD, which also proposed the steps, and relaxed on r²SCAN+rVV10's forces at the k-point (¼, ¼, ¼). Values in r²SCAN, PBEsol and LDA are each relaxed again in that functional, on its own lattice, and HSE06's are single points on the r²SCAN+rVV10 structures. Energies, gaps and charges are taken on four k-points that include Γ, after a search for lower electronic states, which also tries spin in the main method, and in the others if the gap is narrow. A gap is between the last filled and the first empty level there, a defect's included. The smooth cutoff is centred at 570 eV, or 510 eV in HSE06. The cell's edges are free and its angles held. The polar phase's long axis is a, its polar and spacer layers alternate along b, and its polar axis is c. Space groups are those of the pure oxides. The starting state was tested for a plateau by relaxing its atoms further, towards 0.001 eV/Å, and then its cell if they moved, and any fall of over 0.5 meV per formula unit was kept. The reversed states and any minimum on a route weren't tested so. The cations are in one fixed quasi-random arrangement. The moments of Co start high and parallel, and there is no Hubbard U. The search for lower states seldom changes that order, though opposed moments can lie lower, and by unlike amounts in different structures. Coordinations are Hoppe's effective ones, with their weighted bond lengths. The dopants' and vacancies' sites aren't searched again in the reversed state, so it can differ in energy. Uniform reversal is a climbing elastic band on which the rows of anions along c are held in step, as is the ions' net shift along a and b. The atoms are otherwise free. A barrier is its top over the starting state. That top wasn't tested for a second unstable direction, so a lower way may lie beside it. The polarisation is half the charge that a reversal moves along c, by Berry phases. Those phases, and the images' and the reversed state's energies, are at (¼, ¼, ¼). The steepest slope is the field along c at which the band's own path would run downhill throughout. Nothing is relaxed in a field, so it only estimates the intrinsic coercive field. Real films switch by nuclei and moving walls, at lower fields. The free path holds no atoms, and its barrier depends on the cell's size. It was searched with PET-MAD, on which its way between the saddles rests. The other methods have only the saddle that is highest in the main one.", "known_errors": ["The checks against measurements give mean differences, for r²SCAN+rVV10 unless another method is named. Our marks were set beforehand. A value's is in brackets, and changes between compositions or stresses have to be within 50% of their size, with 80% going the right way.", "The polarisation by the tetragonal route, against spontaneous ones inferred from Y-doped HfO2 films: 12% off on 3 values (mark 20%). This met our marks.", "That polarisation, against √3 times the remanent one of (111) HfO2 films with Ce, Y or Zr: 2.1 times as large on 5 values (mark 20%); the changes are 46% off; 2 of 2 go the right way. This missed our marks. A remanent value counts only the part of a film that is polar and switches.", "The steepest slope of a uniform reversal's energy against its polarisation, on the route where it's least, against the coercive fields along c of (111) HfO2 films with Ce, Y or Zr: 7.7 times as large on 5 values (mark 50%). This missed our marks. Films switch by nuclei and moving walls.", "Barriers have no measured values. Other dopants weren't checked, nor the effects of vacancies or strain.", "VASP's r²SCAN+rVV10 differs by 4% on 22 barriers (of 74 meV per formula unit on average).", "In undoped crystals, on 24 barriers (of 106 meV per formula unit on average), the differences from the RPA are 5% for r²SCAN+rVV10, 7% for r²SCAN, 5% for PBEsol, 9% for LDA and 12% for HSE06.", "The free path is searched twice, the second time harder, and the lower sound one is kept. ", "Our DFT code warns that the Berry phases' mesh is coarse, but 2×2×4 k-points changed 15 polarisations by 0.3% at most.", "Another quasi-random arrangement of the dopants changed 48 uniform barriers by 11% on average, and 37 meV per formula unit at most."], "doubts": ["Some of these results are doubtful; see the notes after them."], "starting_state": {"r²SCAN+rVV10": {"a_b_c_A": [5.251, 5.055, 5.103], "volume_per_cation_site_A3": 33.87, "by_element": {"Co": {"coordination": 5.4, "bond_A": 2.11, "bader_charge_e": 1.36}, "Zr": {"coordination": 6.6, "bond_A": 2.138, "bader_charge_e": 2.68}, "O": {"coordination": 3.4, "bond_A": 2.136, "bader_charge_e": -1.34}}, "mean_anion_shifts_from_fluorite_A": {"tetragonal_along_a": 0.339, "polar_along_c": 0.259, "antipolar_along_c": 0.26}, "moment_muB": 6.0}, "gap_eV": {"r²SCAN+rVV10": 2.04, "HSE06": 4.2}}, "uniform_reversal": {"by the tetragonal structure": {"motion": "The threefold oxygens go back through their fluorite sites, and the same layers end polar.", "barrier_meV_per_formula_unit": {"r²SCAN+rVV10": 23.5, "r²SCAN": 24.1, "PBEsol": 23.4, "HSE06": 24.2}, "polarisation_uC_per_cm2": {"r²SCAN+rVV10": 44.8, "r²SCAN": 43.0, "PBEsol": 45.5, "LDA": 47.2}, "steepest_slope_as_a_field_there_and_back_MV_per_cm": {"r²SCAN+rVV10": [7.0, 3.8], "r²SCAN": [7.1, 3.3], "PBEsol": [7.3, 3.6], "LDA": [6.5, 6.0]}, "reversed_state's_energy_meV_per_formula_unit": {"r²SCAN+rVV10": 15.0, "r²SCAN": 15.4, "PBEsol": 14.6, "LDA": 13.7}, "r²SCAN+rVV10": {"band": "It began as a straight one by the undistorted tetragonal structure, since a band by way of the relaxed tetragonal minimum was higher.", "anions'_mean_travel_against_the_cations_A": 0.497, "effective_charge_of_an_anion_over_that_travel_e": -1.97, "images": {"charge_switched_uC_per_cm2": [0.0, 5.9, 11.6, 17.2, 23.0, 32.9, 43.3, 52.7, 62.4, 71.7, 77.9, 83.7, 89.6], "energy_meV_per_formula_unit": [0.0, 4.0, 12.2, 18.9, 21.2, 16.6, 9.5, 11.8, 19.6, 23.5, 21.9, 17.8, 15.0], "largest_force_left_eV_per_A": 0.07}}, "top": {"r²SCAN+rVV10": {"a_b_c_A": [5.225, 5.079, 5.091], "volume_per_cation_site_A3": 33.78, "by_element": {"Co": {"coordination": 5.5, "bond_A": 2.106, "bader_charge_e": 1.38}, "Zr": {"coordination": 6.4, "bond_A": 2.136, "bader_charge_e": 2.69}, "O": {"coordination": 3.3, "bond_A": 2.135, "bader_charge_e": -1.34}}, "mean_anion_shifts_from_fluorite_A": {"tetragonal_along_a": 0.285, "polar_along_c": -0.135, "antipolar_along_c": -0.12}, "moment_muB": 6.0}, "gap_eV": {"r²SCAN+rVV10": 2.19, "HSE06": 4.44}}}, "with the layers changing roles": {"motion": "The spacer layers turn polar as the polar ones turn into spacers. Halfway is the Pbcn structure, or the tetragonal one where the antipolar shift vanishes.", "barrier_meV_per_formula_unit": {"r²SCAN+rVV10": 45.8, "r²SCAN": 45.1, "PBEsol": 45.2, "HSE06": 45.6}, "polarisation_uC_per_cm2": {"r²SCAN+rVV10": 45.4, "r²SCAN": 43.0, "PBEsol": 45.5, "LDA": 47.4}, "steepest_slope_as_a_field_there_and_back_MV_per_cm": {"r²SCAN+rVV10": [9.2, 3.9], "r²SCAN": [7.7, 2.5], "PBEsol": [8.4, 3.4], "LDA": [11.2, 6.0]}, "reversed_state's_energy_meV_per_formula_unit": {"r²SCAN+rVV10": 40.7, "r²SCAN": 40.8, "PBEsol": 40.9, "LDA": 41.2}, "antipolar_shift_near_halfway_A": {"r²SCAN+rVV10": 0.0, "r²SCAN": 0.01, "PBEsol": 0.0, "LDA": 0.0}, "r²SCAN+rVV10": {"anions'_mean_travel_against_the_cations_A": 0.502, "effective_charge_of_an_anion_over_that_travel_e": -1.98, "images": {"charge_switched_uC_per_cm2": [0.0, 3.4, 6.8, 10.3, 13.9, 17.5, 21.4, 25.6, 30.2, 35.0, 40.0, 46.0, 53.0, 58.1, 62.9, 67.4, 71.8, 76.1, 79.9, 83.6, 87.2, 90.9], "energy_meV_per_formula_unit": [0.0, 1.6, 5.4, 10.4, 15.5, 19.5, 21.4, 21.2, 15.5, 11.5, 9.4, 13.3, 21.4, 30.7, 38.6, 45.9, 45.6, 43.7, 41.7, 40.7], "largest_force_left_eV_per_A": 0.05}}, "top": {"r²SCAN+rVV10": {"a_b_c_A": [5.226, 5.096, 5.088], "volume_per_cation_site_A3": 33.88, "by_element": {"Co": {"coordination": 5.1, "bond_A": 2.095, "bader_charge_e": 1.37}, "Zr": {"coordination": 6.3, "bond_A": 2.132, "bader_charge_e": 2.69}, "O": {"coordination": 3.3, "bond_A": 2.133, "bader_charge_e": -1.34}}, "mean_anion_shifts_from_fluorite_A": {"tetragonal_along_a": 0.302, "polar_along_c": -0.157, "antipolar_along_c": 0.143}, "moment_muB": 6.0}, "gap_eV": {"r²SCAN+rVV10": 2.05, "HSE06": 4.22}}}, "across the cation planes": {"motion": "The threefold oxygens go on through a plane of cations, by the Pbcm structure. That moves charge the opposite way to the other two routes.", "barrier_meV_per_formula_unit": {"r²SCAN+rVV10": 118.0, "r²SCAN": 128.0, "PBEsol": 118.5, "LDA": 114.3, "HSE06": 146.9}, "polarisation_uC_per_cm2": {"r²SCAN+rVV10": 64.8, "r²SCAN": 66.2, "PBEsol": 65.2, "LDA": 65.3}, "steepest_slope_as_a_field_there_and_back_MV_per_cm": {"r²SCAN+rVV10": [13.2, 13.1], "r²SCAN": [13.9, 13.9], "PBEsol": [13.3, 13.3], "LDA": [13.2, 13.2]}, "reversed_state's_energy_meV_per_formula_unit": {"r²SCAN+rVV10": 0.1, "r²SCAN": 0.1, "PBEsol": 0.2, "LDA": 0.2}, "r²SCAN+rVV10": {"anions'_mean_travel_against_the_cations_A": 0.717, "effective_charge_of_an_anion_over_that_travel_e": -1.97, "images": {"charge_switched_uC_per_cm2": [0.0, 8.2, 18.3, 31.3, 47.0, 64.8, 82.6, 98.3, 111.3, 121.4, 129.6], "energy_meV_per_formula_unit": [0.0, 7.1, 28.1, 62.9, 101.0, 118.0, 101.0, 63.1, 28.3, 7.2, 0.1], "largest_force_left_eV_per_A": 0.08}}, "top": {"r²SCAN+rVV10": {"a_b_c_A": [5.274, 5.009, 5.027], "volume_per_cation_site_A3": 33.2, "by_element": {"Co": {"coordination": 4.9, "bond_A": 2.046, "bader_charge_e": 1.34}, "Zr": {"coordination": 6.1, "bond_A": 2.124, "bader_charge_e": 2.67}, "O": {"coordination": 3.1, "bond_A": 2.11, "bader_charge_e": -1.33}}, "mean_anion_shifts_from_fluorite_A": {"tetragonal_along_a": 0.34, "polar_along_c": 0.608, "antipolar_along_c": 0.608}, "moment_muB": 6.0}, "gap_eV": {"r²SCAN+rVV10": 1.89, "HSE06": 3.92}}}}, "easiest_uniform_route": {"r²SCAN+rVV10": "by the tetragonal structure", "r²SCAN": "by the tetragonal structure", "PBEsol": "by the tetragonal structure", "HSE06": "by the tetragonal structure"}, "lowest_free_path_found": {"search": "PET-MAD relaxed 14 paths, towards 3 reversed states. The one that was kept, by its r²SCAN+rVV10 top, began as the route by the tetragonal structure, taken as a moving front. It has 2 high summits in PET-MAD, of which r²SCAN+rVV10 refined 1.", "barrier_meV_per_formula_unit": {"r²SCAN+rVV10": 20.1, "r²SCAN": 20.4, "PBEsol": 19.7, "LDA": 16.4, "HSE06": 20.4}, "note": "Its rows of oxygen are in step at its top, as at a saddle of uniform reversal, though a single atom can lead the motion there. That top is lower than the bands above found.", "r²SCAN+rVV10": {"barrier_eV_per_cell": 0.64, "rows_of_oxygen_at_the_top": {"under a fifth of the way": 0, "on their way": 2, "over four fifths of the way": 6}}, "top": {"r²SCAN+rVV10": {"a_b_c_A": [5.231, 5.078, 5.094], "volume_per_cation_site_A3": 33.82, "by_element": {"Co": {"coordination": 5.4, "bond_A": 2.1, "bader_charge_e": 1.38}, "Zr": {"coordination": 6.4, "bond_A": 2.136, "bader_charge_e": 2.69}, "O": {"coordination": 3.3, "bond_A": 2.135, "bader_charge_e": -1.34}}, "mean_anion_shifts_from_fluorite_A": {"tetragonal_along_a": 0.293, "polar_along_c": -0.156, "antipolar_along_c": -0.139}, "moment_muB": 6.0}, "gap_eV": {"r²SCAN+rVV10": 2.17, "HSE06": 4.43}}}, "changes": {"from": "ZrO2, stress-free", "the barrier to uniform reversal by the tetragonal structure, in meV per formula unit": {"r²SCAN+rVV10": -18.7, "r²SCAN": -16.7, "PBEsol": -18.1, "HSE06": -16.9, "methods_agree_on_the_sign": "yes"}, "the barrier to uniform reversal with the layers changing roles, in meV per formula unit": "Not compared, as the two cases' bands pass by different structures halfway.", "the barrier to uniform reversal across the cation planes, in meV per formula unit": {"r²SCAN+rVV10": -11.1, "r²SCAN": -14.4, "PBEsol": -16.3, "LDA": -16.4, "HSE06": -16.9, "methods_agree_on_the_sign": "yes"}, "the barrier on the lowest free path found, in meV per formula unit": {"r²SCAN+rVV10": -22.1, "r²SCAN": -20.4, "PBEsol": -21.9, "LDA": -21.9, "HSE06": -20.5, "methods_agree_on_the_sign": "yes"}, "the polarisation that reverses by the tetragonal structure, in μC/cm²": {"r²SCAN+rVV10": -8.9, "r²SCAN": -8.7, "PBEsol": -9.0, "LDA": -9.2, "methods_agree_on_the_sign": "yes"}, "the polarisation that reverses across the cation planes, in μC/cm²": {"r²SCAN+rVV10": -1.7, "r²SCAN": -1.6, "PBEsol": -1.0, "LDA": -0.8, "methods_agree_on_the_sign": "yes"}}, "r²SCAN+rVV10_structure_at_the_top_by_the_tetragonal_structure": {"cell_A": [[10.451, 0.0, 0.0], [0.0, 10.159, 0.0], [0.0, 0.0, 10.182]], "fractional_positions": {"Co": "0.9901 0.0128 0.0494; 0.2505 0.5162 0.2938", "Zr": "0.9942 0.0053 0.5301; 0.0113 0.2433 0.2753; 0.0044 0.2421 0.7829; 0.9911 0.5071 0.0341; 0.9968 0.4921 0.5122; 0.0133 0.7488 0.2752; 0.0246 0.7300 0.7645; 0.2578 0.0060 0.2767; 0.2563 0.9934 0.7713; 0.2235 0.2249 0.0144; 0.2348 0.2518 0.5272; 0.2647 0.5033 0.7856; 0.2358 0.7410 0.0355; 0.2459 0.7424 0.5234; 0.4860 0.0107 0.0258; 0.4904 0.0102 0.5247; 0.5043 0.2470 0.2799; 0.4996 0.2570 0.7723; 0.5032 0.5193 0.0185; 0.4895 0.5039 0.5135; 0.5072 0.7448 0.2750; 0.5157 0.7525 0.7666; 0.7601 0.0094 0.2724; 0.7467 0.0176 0.7646; 0.7350 0.2458 0.0241; 0.7422 0.2539 0.5200; 0.7557 0.5089 0.2764; 0.7672 0.5139 0.7752; 0.7429 0.7539 0.0310; 0.7547 0.7532 0.5235", "O": "0.1357 0.1124 0.1553; 0.1073 0.1178 0.4012; 0.1420 0.1142 0.6506; 0.0992 0.1059 0.9050; 0.0907 0.3553 0.1214; 0.1481 0.3720 0.3887; 0.0781 0.3533 0.6283; 0.1634 0.3478 0.8684; 0.1389 0.6095 0.1531; 0.1058 0.6262 0.4055; 0.1521 0.6137 0.6519; 0.1148 0.6030 0.8993; 0.0865 0.8551 0.1247; 0.1684 0.8637 0.3782; 0.0980 0.8616 0.6281; 0.1633 0.8470 0.8717; 0.3812 0.1538 0.1430; 0.3553 0.1394 0.3991; 0.3912 0.1331 0.6487; 0.3481 0.1272 0.8938; 0.4011 0.3953 0.3655; 0.3369 0.3857 0.6354; 0.4030 0.3864 0.9002; 0.3907 0.6229 0.1479; 0.3648 0.6461 0.3998; 0.4024 0.6284 0.6509; 0.3647 0.6397 0.8990; 0.3340 0.8969 0.1198; 0.4220 0.9027 0.3659; 0.3481 0.8844 0.6236; 0.4262 0.8972 0.8672; 0.6336 0.1161 0.1484; 0.6090 0.1175 0.3981; 0.6379 0.1303 0.6466; 0.5971 0.1268 0.8972; 0.5653 0.3606 0.1229; 0.6534 0.3642 0.3737; 0.5806 0.3652 0.6216; 0.6603 0.3711 0.8723; 0.6416 0.6198 0.1488; 0.6096 0.6177 0.3983; 0.6555 0.6291 0.6482; 0.6168 0.6269 0.8961; 0.5814 0.8588 0.1180; 0.6702 0.8561 0.3688; 0.6018 0.8759 0.6261; 0.6855 0.8672 0.8742; 0.8799 0.1532 0.1528; 0.8579 0.1299 0.4028; 0.8900 0.1351 0.6475; 0.8485 0.1319 0.8951; 0.8233 0.4058 0.1128; 0.9004 0.3839 0.3703; 0.8301 0.3959 0.6216; 0.9168 0.4004 0.8721; 0.8899 0.6415 0.1501; 0.8578 0.6305 0.3981; 0.9059 0.6282 0.6421; 0.8700 0.6595 0.8939; 0.8377 0.9045 0.1138; 0.9129 0.8873 0.3835; 0.8544 0.8843 0.6498"}}, "notes_on_the_results": {"doubts": ["The free path reaches the same state as the route by the tetragonal structure over a lower top whose rows are also in step, so that band's barrier may be only an upper bound. The rest of the free path needn't be uniform, though."]}, "run_times": ["tighter r²SCAN+rVV10 relaxations of the phases in our DFT code, 12 runs (94 atoms): 97 to 342 s each on 8 vCPUs (AMD EPYC, Intel Xeon).", "one route's r²SCAN+rVV10 relaxations and elastic bands in our DFT code, with starts and steps from PET-MAD, 4 runs (94 atoms): 1,445 to 3,545 s each on 8 vCPUs (AMD EPYC, Intel Xeon).", "a search for paths with PET-MAD, and its r²SCAN+rVV10 saddles in our DFT code, 2 runs (94 atoms): 1,535 to 4,115 s each on 16 vCPUs (Intel Xeon, Intel Xeon 6975P-C).", "r²SCAN+rVV10 single points in our DFT code, with a search for lower electronic states and Bader charges (94 atoms): 2,545 s on 16 vCPUs (Intel Xeon).", "the phases, bands and saddle relaxed again in r²SCAN, in our DFT code, with steps from PET-MAD (94 atoms): 12,385 s on 8 vCPUs (Intel Xeon).", "tighter r²SCAN relaxations of the phases in our DFT code (94 atoms): 1,080 s on 8 vCPUs (Intel Xeon).", "r²SCAN single points in our DFT code, with a search for lower electronic states (94 atoms): 3,870 s on 8 vCPUs (Intel Xeon).", "the phases, bands and saddle relaxed again in PBEsol, in our DFT code, with steps from PET-MAD (94 atoms): 4,467 s on 8 vCPUs (Intel Xeon).", "tighter PBEsol relaxations of the phases in our DFT code (94 atoms): 309 s on 8 vCPUs (AMD EPYC).", "PBEsol single points in our DFT code, with a search for lower electronic states (94 atoms): 850 s on 16 vCPUs (AMD EPYC 9755).", "the phases, bands and saddle relaxed again in LDA, in our DFT code, with steps from PET-MAD (94 atoms): 4,630 s on 8 vCPUs (Intel Xeon).", "tighter LDA relaxations of the phases in our DFT code (94 atoms): 264 s on 8 vCPUs (AMD EPYC).", "LDA single points in our DFT code, with a search for lower electronic states (94 atoms): 639 s on 16 vCPUs (Intel Xeon 6975P-C).", "HSE06 single points in our DFT code, with a search for lower electronic states (94 atoms): 194 s on one H100.", "r²SCAN+rVV10 single points in our DFT code, with a search for lower electronic states and Berry phases (94 atoms): 11,015 s on 16 vCPUs (Intel Xeon Platinum 8259CL).", "r²SCAN single points in our DFT code, with a search for lower electronic states and Berry phases (94 atoms): 19,765 s on 8 vCPUs (Intel Xeon).", "PBEsol single points in our DFT code, with a search for lower electronic states and Berry phases (94 atoms): 1,739 s on 16 vCPUs (AMD EPYC).", "LDA single points in our DFT code, with a search for lower electronic states and Berry phases (94 atoms): 4,655 s on 16 vCPUs (Intel Xeon).", "r²SCAN+rVV10 single points in our DFT code, with a search for lower electronic states, 2 runs (94 atoms): 496 to 760 s each on 16 vCPUs (AMD EPYC)."]}